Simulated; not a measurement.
{"formula": "CoTiO3", "space_group": "R-3", "property": "the electronic and static permittivities, Born charges and optical vibrations at Γ", "method": {"name": "the dielectric response, starting from the crystal as relaxed in r²SCAN+D3", "program": "our DFT code", "run_in": "PBEsol+U", "as_run": ["Perturbation theory here doesn't take r²SCAN+D3 with spin, so the crystal was relaxed again in PBEsol+U, with a U of 3.32 eV on Co. Its cell is then 0.7% larger, and its gap on the k-mesh is 2.42 eV."], "in_general": "Perturbation theory gives the electronic permittivity and Born charges, without dispersion corrections. Where it can't take the ground state's functional, the crystal is relaxed in another. Harmonic vibrations give the ions' part. Against measurements, r²SCAN's electronic permittivity was typically 5% off (HSE06's 2%), at worst 31% high or 66% low, and the top frequency 3%. Across 120 crystals, r²SCAN's static permittivity was typically 4% off below 20, and 21% above. Our DFT code gives the electrons' response and force constants. A repeat uses VASP. Our own scripts take slopes where VASP gives only forces or Berry phases, impose symmetry and sum rules, find the modes, and apply Gonze and Lee's formulas.", "caveats": ["In our tests on other crystals, without a U, PBEsol's electronic permittivity was typically 10% above measurement, and more at narrow gaps."]}, "notes": ["Our DFT code calculated the response to a field and the vibrations at Γ by perturbation theory in PBEsol+U, for the relaxed crystal, in its magnetic order."], "structure": {"cell": {"a": 5.039, "c": 13.774}, "sites": [["Co", "6c", 0, 0, 0.1446], ["Ti", "6c", 0, 0, 0.3553], ["O", "18f", 0.019, 0.3695, 0.92]], "relaxed_in": "r²SCAN+D3", "starting_structure": "a measured one from the Crystallography Open Database"}, "values": {"electronic_permittivity": 6.6, "static_permittivity": 22.8, "refractive_index": 2.569, "birefringence": 0.196, "lowest_optical_vibration_at_Γ_in_cm⁻¹": 166, "highest_vibration_at_Γ_without_the_longitudinal_shift_in_cm⁻¹": 679, "highest_vibration_at_Γ_with_the_longitudinal_shift_in_cm⁻¹": 727}, "notes_on_the_results": {"notes": ["Perturbation theory here doesn't take r²SCAN+D3 with spin, so the crystal was relaxed again in PBEsol+U, with a U of 3.32 eV on Co. Its cell is then 0.7% larger, and its gap on the k-mesh is 2.42 eV. In our tests on other crystals, without a U, PBEsol's electronic permittivity was typically 10% above measurement, and more at narrow gaps.", "Electronic permittivity ε∞, with the ions held: 6.93 in the plane of a and b and 5.94 along c, with a mean of 6.60. Well below the gap and above the vibrations, the mean gives a refractive index of 2.569, and the birefringence is 0.196, with the lower index for a field along c.", "Born charges in e, as means over directions: Co +2.46 (principal values +2.30, +2.30 and +2.79), Ti +5.20 (principal values +3.69, +5.95 and +5.95), O −2.55 (principal values −3.79, −2.50 and −1.38).", "Static permittivity, with the ions free and the cell held: 25.1 in the plane of a and b and 18.3 along c, with a mean of 22.8. Of the 16.2 that the ions add to the mean, 5.95 comes from the vibration at 290 cm⁻¹ (kinetic energy 74% O and 16% Co), 2.96 from that at 233 cm⁻¹ (51% Co and 46% O) and 2.43 from that at 505 cm⁻¹ (86% O and 13% Ti). The lowest vibration that adds 0.1 or more is at 225 cm⁻¹ (43% Co, 41% Ti and 16% O), and adds 1.33. The polar vibrations' mean frequency, weighted by what each adds and taken over inverse squares, is 299 cm⁻¹.", "Optical vibrations at Γ, without the longitudinal shift, run from 166 to 679 cm⁻¹, and number 27. The lowest one's kinetic energy is 88% Co and 11% Ti, and the highest one's 99% O. With the field that a long polar wave brings, the highest frequency in any direction is 727 cm⁻¹, and that vibration's kinetic energy is 69% O and 29% Ti."]}, "run_times": {"this_calculation": ["Our DFT code, PBEsol+U single point, 4 runs (20 atoms, spin-polarised): from 7 s to 21 s (both of those: 49 k-points) on 4 vCPUs, summing to 56 s.", "Our DFT code, PBEsol+U single point (20 atoms, 242 k-points, spin-polarised): 11 s on 16 vCPUs (AMD EPYC).", "Our DFT code, PBEsol+U search for the lowest filling of the orbitals, 2 runs (20 atoms, 16 k-points, spin-polarised, light settings): 7 to 80 s each on 4 vCPUs (Intel Xeon).", "Our DFT code, PBEsol+U relaxation (20 atoms, 49 k-points, spin-polarised, 4 steps): 15 s on 16 vCPUs (AMD EPYC).", "Our DFT code, PBEsol+U single point with band energies, 2 runs (20 atoms, 242 k-points, spin-polarised): 14 s (bands at 29 k-points) and 16 s (bands at 48 k-points) on 16 vCPUs (Intel Xeon).", "Our DFT code, PBEsol+U DFPT Γ-point phonons, permittivity and Born charges with their ground state (20 atoms, 81 k-points, 200-point k-mesh for the field's response in a reduced basis, spin-polarised): 46 min on 16 vCPUs (Intel Xeon).", "Together these used 13 vCPU-hours."]}}